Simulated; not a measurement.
{"formula": "Cs2NaTiF6", "space_group": "C2/m", "property": "band gap and magnetic moments under pressure", "method": {"name": "r²SCAN+U (U = 1.4 eV on Ti), from cells of slightly less and more volume with the shape and atoms relaxed, at 0 K", "program": "dft", "known_error": "In our tests of r²SCAN on nine mostly stiff crystals without moments, the gap's dE/d ln V was on average 1.0 eV from the measured one and its dE/dP 7 meV per GPa, though a soft crystal's error per GPa can be many times that, and those tests say nothing of a magnet's slopes."}, "notes": ["The remaining notes are on the crystal's structure and ground state.", "In our tests on five chlorides and bromides, the gap in r²SCAN with a U was up to 1.5 eV too narrow. We have tested no fluoride, whose gap may be several eV too narrow.", "r²SCAN+U can choose the wrong magnetic order, or give one to a crystal that really has none.", "A U can give moments to a compound with one d electron that really has none, as it does the metal SrVO₃, and VO₂, whose ions really pair.", "With a U, an order of the d orbitals can distort a crystal far more than it really does."], "caution": "Some of these results are doubtful; see the notes after them.", "values": {"gap_slope_with_pressure_meV_per_GPa": 20.5, "gap_slope_with_log_volume_eV": -0.77, "least_direct_gap_slope_with_log_volume_eV": -0.77, "log_moment_slope_with_log_volume": 0.01, "hydrostatic_bulk_modulus_GPa": 37.7}, "structure": {"cell": {"a": 10.914, "b": 6.316, "c": 10.804, "beta": 109.77}, "sites": [["Cs", "4i", 0.1311, 0, 0.3817], ["Cs", "4i", 0.2797, 0, 0.8464], ["Na", "4i", 0.406, 0, 0.2096], ["Ti", "2a", 0, 0, 0], ["Ti", "2d", 0, 0.5, 0.5], ["F", "4i", 0.1903, 0, 0.1109], ["F", "4i", 0.3935, 0, 0.6194], ["F", "8j", 0.037, 0.2274, 0.8918], ["F", "8j", 0.1073, 0.28, 0.6159]], "relaxed_in": "r²SCAN+U (U = 1.4 eV on Ti)", "starting_structure": "a calculated one from the Materials Project"}, "ground_state": {"method": "r²SCAN+U", "program": "dft", "energy_above_hull_meV_per_atom": 0, "band_gap_eV": 1.98, "magnetic_order": "ferromagnetic", "kind_of_order_is_decided_in_this_method": false}, "notes_on_the_results": {"notes": ["With 2% less and more volume (steps of 0.02 in ln V), and the shape and atoms relaxed, in the same magnetic order, the pressure changes by +0.79 and −0.71 GPa, which is a bulk modulus of 37.7 GPa. Each 1% of volume changes a by 0.33%, b by 0.35% and c by 0.33%, and the angles too.", "The r²SCAN+U gap changes by +15 meV when squeezed and by −16 meV when stretched, so dE/d ln V is −0.77 eV and dE/dP is 20.5 meV per GPa.", "The gap stays direct, so the least direct gap has nearly the same slope.", "The integral of the spin density's size, which is 0.11 μB per atom, changes by −0.01% when squeezed and by +0.02% when stretched, so d ln m/d ln V is 0.01. The net moment doesn't change.", "Its elastic constants didn't settle whether the structure is mechanically stable, and these results are for it with its symmetry kept.", "A slope of under 1 eV in the volume is within the method's error, so even its sign is unsure.", "The remaining notes are on the crystal's structure and ground state.", "The crystal's relaxation began in space group R-3m with 20 atoms in the primitive cell, and didn't keep that symmetry.", "The magnetic order is undecided, since the lowest states are too close to rank with confidence."]}, "run_times": {"this_property": ["r²SCAN+U relaxation in a fixed cell, 7 runs (20 atoms, 108 k-points, spin-polarised): from 26 s (1 step) to 91 s (5 steps) on 16 vCPUs (AMD EPYC), summing to 6.4 min.", "r²SCAN+U single point with band energies, 3 runs (20 atoms, 108 k-points, spin-polarised): from 29 s (bands at 43 k-points) to 36 s (bands at 44 k-points) on 16 vCPUs (AMD EPYC), summing to 99 s.", "Together these used 2.1 vCPU-hours."]}}